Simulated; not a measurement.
{"formula": "Rb2DyTmSe4", "space_group": "P2/m", "property": "effective masses", "method": {"name": "r²SCAN+rVV10 without spin–orbit coupling or phonons, as the bare bands' conductivity masses, averaged over each edge's carriers at 300 K", "program": "Our DFT code and BoltzTraP2 26.3.1", "known_error": "We have no test with 4f electrons in the core, and in our tests against HSE06 with spin–orbit coupling, r²SCAN's mean masses were 8% off for the electrons of 12 semiconductors and 13% off for the holes of nine, which were mostly too light."}, "notes": ["A carrier's mass is the harmonic mean over directions.", "The distance to the next band is the least at one k-point, among the states within 0.1 eV of the edge.", "Real 4f levels, which are left out, can lie within the gap, and then take the place of a band edge.", "Coordinates of k are in the reciprocal axes of the conventional cell.", "The remaining notes are on the crystal's structure and ground state.", "Dy and Tm are calculated as trivalent, with their 4f electrons held in the core, so those moments and levels are left out. Their PAW files are pslibrary's, regenerated with an added f projector that was set by agreement with VASP.", "Tm's empty 4f level may really lie below the conduction band, and narrow the gap.", "The gap in r²SCAN+rVV10 is usually too narrow, unless a real 4f level lies inside it."], "structure": {"cell": {"a": 7.206, "b": 4.161, "c": 8.247, "beta": 106.94}, "sites": [["Rb", "1a", 0, 0, 0], ["Rb", "1e", 0.5, 0.5, 0], ["Dy", "1f", 0, 0.5, 0.5], ["Tm", "1g", 0.5, 0, 0.5], ["Se", "2m", 0.2351, 0, 0.6966], ["Se", "2n", 0.271, 0.5, 0.3047]], "relaxed_in": "r²SCAN+rVV10", "starting_structure": "a calculated one from the Alexandria database"}, "values": {"electron_mass_mₑ": 0.52, "electron_masses_by_direction_mₑ": {"along b": 0.46, "at 2° from a": 0.47, "at 2° from the normal to the ab plane": 0.68}, "electron_density_of_states_mass_mₑ": 1.2, "effective_density_of_conduction_states_at_300_K_per_cm3": 3.2e+19, "conduction_bottom_at": "zone-boundary point k = (0.5, 0.5, −0.5)", "distance_to_the_next_conduction_band_eV": 0.0, "hole_mass_mₑ": 0.7, "hole_masses_by_direction_mₑ": {"along a": 0.5, "along b": 0.5, "normal to the ab plane": 3.5}, "hole_density_of_states_mass_mₑ": 1.4, "effective_density_of_valence_states_at_300_K_per_cm3": 4.2e+19, "valence_top_at": "Γ", "distance_to_the_next_valence_band_eV": 0.0}, "ground_state": {"method": "r²SCAN+rVV10", "program": "our DFT code", "energy_above_hull_meV_per_atom": 1, "magnetic_order_without_4f_moments": "none"}, "notes_on_the_results": {"notes": ["The conduction band comes within 0.02 eV of its bottom at Γ too.", "Two bands meet at the valence top, to within 5 meV."]}, "run_times": {"this_property": ["Our DFT code, r²SCAN+rVV10 single point with band energies (8 atoms, 36 k-points, bands at 64 k-points): 52 s on 4 vCPUs (Intel Xeon).", "Our DFT code, r²SCAN+rVV10 single point with band energies, 5 runs (8 atoms, 36 k-points): from 8 s (bands at 138 k-points) to 20 s (bands at 320 k-points) on 16 vCPUs (Intel Xeon), summing to 73 s.", "BoltzTraP2, band interpolation and Boltzmann transport (8 atoms, 5 bands, 707 irreducible k-points): 33 s on 4 vCPUs (AMD EPYC).", "Together these used 25 vCPU-minutes."]}}